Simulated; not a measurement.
{"formula": "Ca2Fe2O5", "space_group": "Pnma", "property": "magnetic order and moments", "units": {"net spin moment": "μB per formula unit", "spin moment of Fe": "μB"}, "notes": ["An atom's calculated moment is the spin within a sphere whose radius is about 0.4 of its shortest bond. That isn't what is measured: in an ionic crystal it leaves out part of the ion's spin, a tenth in one test. So no difference from a measured moment is worked out.", "The measured volume is a single paper's, mostly at room temperature, and other papers' can differ from it by 1 or 2%.", "A hybrid's magnetic order is among a few collinear orders from r²SCAN's search.", "A ground state's net spin moment is of the spins alone.", "A ground state's spin moment of Fe is of the spin within an atomic sphere.", "A ground state's magnetic order is among collinear orders.", "The starting structure is a measured one from the Crystallography Open Database, with 36 atoms in the primitive cell.", "The ground states with a U are in r²SCAN+U (U = 2.5 eV on Fe) and PBE+U (U = 3.5 eV on Fe).", "Each ground state has the lowest of a few collinear magnetic orders, which needn't be the real crystal's.", "A method without structure_from relaxed the crystal itself. Its time sums all of its runs on this crystal, with any search of magnetic orders. A method with structure_from starts from that ground state, whose runs its time leaves out, and so does one with relaxed_again_from, which then relaxes the crystal by its own method. Runs on elements and free atoms, which many crystals share, are mostly left out too. Machines differ, so like runs' times can differ severalfold. K-points are counted before symmetry."], "notes_on_several_methods": [{"methods": ["LDA", "PBEsol"], "note": "The ground state's runs didn't search the filling of the open d or f shell, so a state of lower energy, perhaps with a gap, may have been missed."}], "calculated": {"the local density approximation": [{"method": "LDA", "program": "our DFT code", "qualified_as": {"net spin moment": "in its own antiferromagnetic order"}, "values": {"magnetic order": "antiferromagnetic", "net spin moment": 0.0, "spin moment of Fe": 2.97}, "vCPU_hours": 90, "longest_run": "Our DFT code, LDA relaxation (72 atoms, 60 k-points, spin-polarised, 16 steps): 44 min on 16 vCPUs (AMD EPYC)"}], "GGAs": [{"method": "AM05", "program": "VASP 6.6.1", "qualified_as": {"net spin moment": "in its own antiferromagnetic order"}, "values": {"magnetic order": "antiferromagnetic", "net spin moment": 0.0, "spin moment of Fe": 3.39}}, {"method": "BLYP", "program": "our DFT code", "qualified_as": {"net spin moment": "in its own antiferromagnetic order"}, "values": {"magnetic order": "antiferromagnetic", "net spin moment": 0.0, "spin moment of Fe": 3.5}, "vCPU_hours": 24, "longest_run": "Our DFT code, BLYP relaxation (36 atoms, 100 k-points, spin-polarised, 15 steps): 23 min on 16 vCPUs (AMD EPYC)"}, {"method": "PBE", "program": "VASP 6.6.1", "qualified_as": {"net spin moment": "in its own antiferromagnetic order"}, "values": {"magnetic order": "antiferromagnetic", "net spin moment": 0.0, "spin moment of Fe": 3.48}}, {"method": "PBE", "program": "our DFT code", "qualified_as": {"net spin moment": "in its own antiferromagnetic order"}, "values": {"magnetic order": "antiferromagnetic", "net spin moment": 0.0, "spin moment of Fe": 3.49}, "vCPU_hours": 22, "longest_run": "Our DFT code, PBE relaxation (36 atoms, 100 k-points, spin-polarised, 15 steps): 21 min on 16 vCPUs (AMD EPYC)"}, {"method": "PBEsol", "program": "our DFT code", "qualified_as": {"net spin moment": "in its own antiferromagnetic order"}, "values": {"magnetic order": "antiferromagnetic", "net spin moment": 0.0, "spin moment of Fe": 3.38}, "vCPU_hours": 81, "longest_run": "Our DFT code, PBEsol relaxation (72 atoms, 48 k-points, spin-polarised, 14 steps): 73 min on 16 vCPUs (AMD EPYC)"}, {"method": "PBEsol", "program": "VASP 6.6.1", "qualified_as": {"net spin moment": "in its own antiferromagnetic order"}, "values": {"magnetic order": "antiferromagnetic", "net spin moment": 0.0, "spin moment of Fe": 3.38}}, {"method": "revPBE", "program": "our DFT code", "qualified_as": {"net spin moment": "in its own antiferromagnetic order"}, "values": {"magnetic order": "antiferromagnetic", "net spin moment": 0.0, "spin moment of Fe": 3.54}, "vCPU_hours": 22, "longest_run": "Our DFT code, revPBE relaxation (36 atoms, 100 k-points, spin-polarised, 12 steps): 13 min on 16 vCPUs (AMD EPYC)"}, {"method": "RPBE", "program": "our DFT code", "qualified_as": {"net spin moment": "in its own antiferromagnetic order"}, "values": {"magnetic order": "antiferromagnetic", "net spin moment": 0.0, "spin moment of Fe": 3.56}, "vCPU_hours": 18, "longest_run": "Our DFT code, RPBE single point (72 atoms, 24 k-points, spin-polarised, light settings): 9.3 min on 16 vCPUs (Intel Xeon)"}], "GGAs with dispersion forces": [{"method": "BEEF-vdW", "program": "VASP 6.6.1", "qualified_as": {"net spin moment": "in its own antiferromagnetic order"}, "values": {"magnetic order": "antiferromagnetic", "net spin moment": 0.0, "spin moment of Fe": 3.58}}, {"method": "optB86b-vdW", "program": "VASP 6.6.1", "qualified_as": {"net spin moment": "in its own antiferromagnetic order"}, "values": {"magnetic order": "antiferromagnetic", "net spin moment": 0.0, "spin moment of Fe": 3.44}}, {"method": "optB88-vdW", "program": "VASP 6.6.1", "qualified_as": {"net spin moment": "in its own antiferromagnetic order"}, "values": {"magnetic order": "antiferromagnetic", "net spin moment": 0.0, "spin moment of Fe": 3.45}}, {"method": "PBE+D3", "program": "our DFT code", "qualified_as": {"net spin moment": "in its own antiferromagnetic order"}, "values": {"magnetic order": "antiferromagnetic", "net spin moment": 0.0, "spin moment of Fe": 3.45}, "vCPU_hours": 42, "longest_run": "Our DFT code, PBE+D3 relaxation (72 atoms, 48 k-points, spin-polarised, 13 steps): 54 min on 16 vCPUs (AMD EPYC)"}, {"method": "rev-vdW-DF2", "program": "VASP 6.6.1", "qualified_as": {"net spin moment": "in its own antiferromagnetic order"}, "values": {"magnetic order": "antiferromagnetic", "net spin moment": 0.0, "spin moment of Fe": 3.44}}, {"method": "revPBE+D3", "program": "our DFT code", "qualified_as": {"net spin moment": "in its own antiferromagnetic order"}, "values": {"magnetic order": "antiferromagnetic", "net spin moment": 0.0, "spin moment of Fe": 3.49}, "vCPU_hours": 19, "longest_run": "Our DFT code, revPBE+D3 relaxation (36 atoms, 100 k-points, spin-polarised, 14 steps): 13 min on 16 vCPUs (AMD EPYC)"}, {"method": "rVV10", "program": "VASP 6.6.1", "qualified_as": {"net spin moment": "in its own antiferromagnetic order"}, "values": {"magnetic order": "antiferromagnetic", "net spin moment": 0.0, "spin moment of Fe": 3.43}}, {"method": "vdW-DF-cx", "program": "VASP 6.6.1", "qualified_as": {"net spin moment": "in its own antiferromagnetic order"}, "values": {"magnetic order": "antiferromagnetic", "net spin moment": 0.0, "spin moment of Fe": 3.43}}, {"method": "vdW-DF2", "program": "VASP 6.6.1", "qualified_as": {"net spin moment": "in its own antiferromagnetic order"}, "values": {"magnetic order": "antiferromagnetic", "net spin moment": 0.0, "spin moment of Fe": 3.48}}, {"method": "vdW-DF3-opt2", "program": "VASP 6.6.1", "qualified_as": {"net spin moment": "in its own antiferromagnetic order"}, "values": {"magnetic order": "antiferromagnetic", "net spin moment": 0.0, "spin moment of Fe": 3.42}}], "meta-GGAs": [{"method": "LAK", "program": "VASP 6.6.1", "qualified_as": {"net spin moment": "in its own antiferromagnetic order"}, "values": {"magnetic order": "antiferromagnetic", "net spin moment": 0.0, "spin moment of Fe": 3.85}}, {"method": "revTPSS", "program": "VASP 6.6.1", "qualified_as": {"net spin moment": "in its own antiferromagnetic order"}, "values": {"magnetic order": "antiferromagnetic", "net spin moment": 0.0, "spin moment of Fe": 3.56}}, {"method": "r²SCAN", "program": "our DFT code", "qualified_as": {"net spin moment": "in its own antiferromagnetic order"}, "values": {"magnetic order": "antiferromagnetic", "net spin moment": 0.0, "spin moment of Fe": 3.74}, "vCPU_hours": 20, "longest_run": "Our DFT code, r²SCAN relaxation (36 atoms, 100 k-points, spin-polarised, 10 steps): 11 min on 16 vCPUs (Intel Xeon)"}, {"method": "r²SCAN", "program": "VASP 6.6.1", "qualified_as": {"net spin moment": "in its own antiferromagnetic order"}, "values": {"magnetic order": "antiferromagnetic", "net spin moment": 0.0, "spin moment of Fe": 3.74}}, {"method": "r²SCAN", "program": "ABINIT 10.8.3", "qualified_as": {"magnetic order": "undecided", "net spin moment": "in its own antiferromagnetic order"}, "values": {"magnetic order": "antiferromagnetic", "net spin moment": 0.0, "spin moment of Fe": 3.73}}, {"method": "r²SCAN+D3", "program": "our DFT code", "qualified_as": {"net spin moment": "in its own antiferromagnetic order"}, "values": {"magnetic order": "antiferromagnetic", "net spin moment": 0.0, "spin moment of Fe": 3.73}, "vCPU_hours": 14, "longest_run": "Our DFT code, r²SCAN+D3 relaxation (36 atoms, 100 k-points, spin-polarised, 9 steps): 8.7 min on 16 vCPUs (Intel Xeon)"}, {"method": "r²SCAN+D4", "program": "our DFT code", "qualified_as": {"net spin moment": "in its own antiferromagnetic order"}, "values": {"magnetic order": "antiferromagnetic", "net spin moment": 0.0, "spin moment of Fe": 3.74}, "vCPU_hours": 13, "longest_run": "Our DFT code, r²SCAN+D4 relaxation (36 atoms, 100 k-points, spin-polarised, 8 steps): 3.6 min on 16 vCPUs (AMD EPYC)"}, {"method": "r²SCAN+rVV10", "program": "our DFT code", "qualified_as": {"net spin moment": "in its own antiferromagnetic order"}, "values": {"magnetic order": "antiferromagnetic", "net spin moment": 0.0, "spin moment of Fe": 3.73}, "vCPU_hours": 13, "longest_run": "Our DFT code, r²SCAN+rVV10 relaxation (36 atoms, 24 k-points, spin-polarised, 7 steps): 4.8 min on 16 vCPUs (Intel Xeon)"}], "functionals with a Hubbard U": [{"method": "PBE+U", "program": "our DFT code", "qualified_as": {"net spin moment": "in its own antiferromagnetic order"}, "values": {"magnetic order": "antiferromagnetic", "net spin moment": 0.0, "spin moment of Fe": 3.79}, "vCPU_hours": 10, "longest_run": "Our DFT code, PBE+U relaxation (36 atoms, 100 k-points, spin-polarised, 7 steps): 5.8 min on 16 vCPUs (Intel Xeon)"}, {"method": "r²SCAN+U", "program": "our DFT code", "qualified_as": {"net spin moment": "in its own antiferromagnetic order"}, "values": {"magnetic order": "antiferromagnetic", "net spin moment": 0.0, "spin moment of Fe": 3.89}, "vCPU_hours": 11, "H100_GPU_hours": 0.007, "longest_run": "Our DFT code, r²SCAN+U relaxation (36 atoms, 18 k-points, spin-polarised, 8 steps): 4.4 min on 16 vCPUs (Intel Xeon)"}], "hybrid functionals": [{"method": "B3LYP", "program": "our DFT code", "qualified_as": {"net spin moment": "in its own antiferromagnetic order"}, "values": {"magnetic order": "antiferromagnetic", "net spin moment": 0.0, "spin moment of Fe": 3.88}, "vCPU_hours": 43, "longest_run": "Our DFT code, B3LYP relaxation (36 atoms, 12 k-points, spin-polarised, 8 steps): 20 min on 16 vCPUs (AMD EPYC)"}, {"method": "HSE06", "program": "our DFT code", "qualified_as": {"net spin moment": "in its own antiferromagnetic order"}, "values": {"magnetic order": "antiferromagnetic", "net spin moment": 0.0, "spin moment of Fe": 3.94}, "vCPU_hours": 40, "longest_run": "Our DFT code, HSE06 relaxation (36 atoms, 12 k-points, spin-polarised, 9 steps): 24 min on 16 vCPUs (AMD EPYC)"}, {"method": "HSE06+D3", "program": "our DFT code", "qualified_as": {"net spin moment": "in its own antiferromagnetic order"}, "values": {"magnetic order": "antiferromagnetic", "net spin moment": 0.0, "spin moment of Fe": 3.92}, "vCPU_hours": 32, "longest_run": "Our DFT code, HSE06+D3 relaxation (36 atoms, 12 k-points, spin-polarised, 8 steps): 18 min on 16 vCPUs (AMD EPYC)"}, {"method": "HSEsol", "program": "our DFT code", "qualified_as": {"net spin moment": "in its own antiferromagnetic order"}, "values": {"magnetic order": "antiferromagnetic", "net spin moment": 0.0, "spin moment of Fe": 3.9}, "vCPU_hours": 45, "longest_run": "Our DFT code, HSEsol relaxation (36 atoms, 12 k-points, spin-polarised, 5 steps): 34 min on 16 vCPUs (Intel Xeon)"}, {"method": "PBE0", "program": "our DFT code", "qualified_as": {"net spin moment": "in its own antiferromagnetic order"}, "values": {"magnetic order": "antiferromagnetic", "net spin moment": 0.0, "spin moment of Fe": 3.94}, "vCPU_hours": 42, "longest_run": "Our DFT code, PBE0 relaxation (36 atoms, 12 k-points, spin-polarised, 6 steps): 25 min on 16 vCPUs (Intel Xeon)"}, {"method": "r²SCAN0", "program": "our DFT code", "qualified_as": {"net spin moment": "in its own antiferromagnetic order"}, "values": {"magnetic order": "antiferromagnetic", "net spin moment": 0.0, "spin moment of Fe": 4.02}, "vCPU_hours": 47, "longest_run": "Our DFT code, r²SCAN0 relaxation (36 atoms, 12 k-points, spin-polarised, 7 steps): 28 min on 16 vCPUs (AMD EPYC)"}, {"method": "r²SCANh", "program": "our DFT code", "qualified_as": {"net spin moment": "in its own antiferromagnetic order"}, "values": {"magnetic order": "antiferromagnetic", "net spin moment": 0.0, "spin moment of Fe": 3.88}, "vCPU_hours": 40, "longest_run": "Our DFT code, r²SCANh relaxation (36 atoms, 12 k-points, spin-polarised, 5 steps): 26 min on 16 vCPUs (AMD EPYC)"}]}, "without_a_value": [{"methods": ["SCAN in VASP"], "why": "Our set-up doesn't run it."}, {"methods": ["r²SCAN-L in VASP"], "why": "Our set-up doesn't run it."}, {"methods": ["OFR2 in VASP"], "why": "Our set-up doesn't run it."}]}